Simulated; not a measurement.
{"film": "amorphous In–Ga–Zn oxide (In:Ga:Zn = 4:2:3)", "defect": "an oxygen vacancy", "method": "Plane-wave PAW DFT in VASP 6.6.1, with the potentials In_d, Ga_d_GW, Zn, O and H, at 450 eV, in a periodic amorphous cell of about 72 metal atoms, made self-consistent at the one k-point (¼, ¼, ¼). Each run begins with a rough one in PBEsol, which in a charged cell gives a BRMIX warning, as it starts from neutral atoms. Every run is a single point at a structure that r²SCAN relaxed in our DFT code, in a cell that a learned potential had quenched. A defect's structure is a minimum from a search about one site. It needn't be the lowest there, nor its charge the stable one. The cell has one defect for about 100 O, and a uniform background cancels any charge. Its O are matched to the perfect film's by the least movement, which also names any vacant site, and a distance from the defect is from the nearest of that site and its H. r²SCAN and LAK are meta-GGAs, and HSE06 is a screened hybrid. A hyperfine coupling, as ESR or ENDOR sees it, is between the cell's one unpaired electron and a nucleus, with the atoms at rest, scalar relativity and no spin–orbit coupling. It has an isotropic (Fermi contact) part and a dipolar one, and its principal values include both. The core's polarisation is included for O, and left out for the metals. The nuclear g-factors are 5.586 for ¹H, −0.758 for ¹⁷O, 1.231 for ¹¹⁵In, 1.344 for ⁶⁹Ga and 0.350 for ⁶⁷Zn, from PySCF's table. An atom's spin is that within its own sphere, so the atoms' spins add up to less than one, and H's small sphere holds only about 37% of a neutral H atom's. The spread is the share of the atoms over which the spin lies, by the participation ratio of their spins' sizes. The pattern's standard deviation is that in field of all the ESR lines together, resolved splittings included, from the couplings of all the cell's In, Ga and H, taken as those isotopes, over all directions, at a g of 2 and in a much greater field. It isn't one line's width, and where one nucleus gives most of it, ESR may see separate lines. In, Ga and Zn count as bonded to O within 2.65, 2.35 and 2.5 Å, and to H within 2.45, 2.2 and 2.25, and H to O within 1.3.", "film's_making": "The film is modelled by 6 cubic, periodic and stoichiometric cells of 168 atoms, with no surface and no hydrogen of their own. A learned potential cooled each from a melt, at 10 K/ps from 1,900 to 700 K, at no pressure. 2 more of this film's cells were dropped for beginning to crystallise. r²SCAN relaxed the cells to zero pressure, though a cube keeps a shear stress of about 1 GPa, and aged them: it put a vacancy (neutral, and +2) or a proton at each O, or a hydride beside each metal atom, relaxed, undid that and relaxed again, and kept any form that was over 0.04 eV lower with no O–O or metal–metal bond. A wider search can still find lower ones. A sputtered or ALD film isn't made so, and its structure may differ.", "known_errors": "Such a form is almost never the stable one, and many sites have none. Of about 2,100, 99% lay over the mean of the two neighbouring charges in HSE06, and a neutral H atom by 1.7 to 3.2 eV. In eight small radicals in r²SCAN, each element's largest principal values were on average within 3% of those of PySCF with all electrons. In another, whose spin lies in a p orbital of O, r²SCAN's isotropic part there was 50% too large, and HSE06's 4%. At a Zn with spin in its d shell, the core's term that is left out can exceed the isotropic coupling. In six defects' cells in r²SCAN, four k-points moved the largest isotropic coupling by at most 3%, though in three the gap closed, so a larger cell, which wasn't tried, might not hold the electron so. LAK's and HSE06's values are at r²SCAN's structure, and would differ at their own. No second code has repeated a film.", "lab_check": "Against the largest principal values at ten nuclei, of interstitial Zn in ZnSe, H in CaF₂, muonium in MgO and the radicals ZnH, GaO and InO, HSE06's median miss was 5%, with eight within 30%, which passes our bars of 15% and three quarters. r²SCAN's was 5%, and LAK's 6%. But the only Ga and In among them, in GaO and InO, were 46 and 68% too small in HSE06, 30 and 44% in r²SCAN, and 10 and 12% in LAK. We found no measured coupling of a vacancy, or in a film.", "series": "Hyperfine couplings: oxygen vacancies in amorphous In–Ga–Zn oxide (In:Ga:Zn = 4:2:3)", "cell": {"name": "cell 6, site 97", "atoms_with_no_defect": "In32 Ga16 Zn24 O96", "side_Å": 13.03, "film's_density_g/cm³": 6.04}, "charge": "+1", "metals_about_the_vacant_site_in_the_perfect_film": "InGaZn", "atoms_within_4_Å_of_the_defect_or_described_below,_by_their_numbers_in_this_cell,_xyz_in_Å": "the vacant site: 0.00 0.00 0.00; In 20: 0.13 -0.35 -1.46; Zn 50: 1.41 1.40 0.82; O 107: -0.04 -2.54 -0.90; Zn 52: -1.47 2.35 0.09; O 119: -0.08 2.29 1.59; O 117: -0.21 2.47 -1.48; O 148: 2.48 -0.36 -1.49; O 78: -1.50 -0.82 2.43; O 154: -2.03 0.55 -2.27; O 155: 1.99 -2.01 1.28; O 149: -2.85 -1.31 -0.34; Ga 35: -2.89 -0.48 1.25; O 132: -2.63 1.38 1.40; Ga 33: 0.78 -3.23 0.64; In 29: -1.18 1.22 3.05; O 89: 2.29 2.64 -0.58; O 94: 3.12 0.94 1.47; O 123: -0.03 -1.08 -3.42; In 21: 3.61 -1.27 0.24; In 6: -2.12 -3.24 -0.72; In 30: 3.48 -1.75 -2.86; In 3: -1.81 2.63 -2.91", "electrons": "one more than O²⁻, OH⁻, H⁻ and H₂ need", "spin's_spread": {"r²SCAN": 0.039, "LAK": 0.037, "HSE06": 0.03}, "atom_with_the_most_spin_in_its_sphere": {"r²SCAN": "In 20", "LAK": "In 20", "HSE06": "In 20"}, "nuclei,_which_are_any_H_and_the_atoms_with_the_most_spin_or_contact_density": [{"nucleus": "¹¹⁵In of atom 20", "neighbours": "O at 2.10, 2.27, 2.35 and 2.48 Å; nearest metal Zn at 3.13 Å", "from_the_defect_Å": 1.5, "in_the_perfect_film": "O at 2.10, 2.11, 2.20, 2.21 and 2.30 Å; nearest metal Zn at 3.14 Å", "moved_from_there_Å": 1.0, "spin_in_s,_p_and_d": {"r²SCAN": "0.177 0.068 -0.002", "LAK": "0.190 0.073 -0.006", "HSE06": "0.210 0.067 0.000"}, "isotropic_coupling_MHz": {"r²SCAN": 5529, "LAK": 5639, "HSE06": 6028}, "principal_values_MHz": {"r²SCAN": [5460, 5462, 5665], "LAK": [5564, 5566, 5787], "HSE06": [5954, 5957, 6174]}}, {"nucleus": "¹⁷O of atom 148", "neighbours_(and_how_many_O_each_metal_has)": "In at 2.19 Å (4 O), In at 2.21 Å (5 O), In at 2.26 Å (6 O), In at 2.35 Å (4 O)", "from_the_defect_Å": 2.92, "in_the_perfect_film": "In at 2.15 Å (4 O), In at 2.23 Å (6 O), In at 2.24 Å (6 O), In at 2.30 Å (5 O)", "moved_from_there_Å": 0.15, "spin_in_s,_p_and_d": {"r²SCAN": "0.008 0.053 0.000", "LAK": "0.008 0.056 0.000", "HSE06": "0.009 0.053 0.000"}, "isotropic_coupling_MHz": {"r²SCAN": -73.0, "LAK": -74.9, "HSE06": -78.2}, "principal_values_MHz": {"r²SCAN": [-62.9, -63.0, -93.0], "LAK": [-65.1, -65.1, -94.6], "HSE06": [-67.5, -67.6, -99.4]}}, {"nucleus": "¹⁷O of atom 117", "neighbours_(and_how_many_O_each_metal_has)": "Ga at 1.92 Å (5 O), Zn at 2.01 Å (4 O), In at 2.15 Å (6 O)", "from_the_defect_Å": 2.89, "in_the_perfect_film": "Ga at 1.97 Å (5 O), Zn at 2.06 Å (5 O), In at 2.17 Å (6 O), In at 2.20 Å (5 O)", "moved_from_there_Å": 0.1, "spin_in_s,_p_and_d": {"r²SCAN": "0.006 0.052 0.000", "LAK": "0.006 0.054 0.000", "HSE06": "0.007 0.050 0.000"}, "isotropic_coupling_MHz": {"r²SCAN": -52.8, "LAK": -56.1, "HSE06": -54.6}, "principal_values_MHz": {"r²SCAN": [-42.9, -43.2, -72.4], "LAK": [-46.3, -46.9, -75.2], "HSE06": [-44.4, -44.6, -74.7]}}, {"nucleus": "⁶⁷Zn of atom 50", "neighbours": "O at 1.90, 1.90 and 2.07 Å; nearest metal In at 2.89 Å", "from_the_defect_Å": 2.14, "in_the_perfect_film": "O at 1.90, 1.96, 1.97 and 2.24 Å; nearest metal In at 3.00 Å", "moved_from_there_Å": 0.32, "spin_in_s,_p_and_d": {"r²SCAN": "0.012 0.019 0.011", "LAK": "0.011 0.020 0.013", "HSE06": "0.013 0.020 0.009"}, "isotropic_coupling_MHz": {"r²SCAN": 54.5, "LAK": 45.2, "HSE06": 53.9}, "principal_values_MHz": {"r²SCAN": [48.6, 51.7, 63.3], "LAK": [38.6, 42.0, 55.1], "HSE06": [48.3, 50.8, 62.6]}}, {"nucleus": "¹¹⁵In of atom 30", "neighbours": "O at 2.02, 2.06, 2.07 and 2.19 Å; nearest metal In at 3.14 Å", "from_the_defect_Å": 4.83, "in_the_perfect_film": "O at 2.03, 2.06, 2.12 and 2.15 Å; nearest metal In at 3.16 Å", "moved_from_there_Å": 0.07, "spin_in_s,_p_and_d": {"r²SCAN": "0.004 0.003 0.001", "LAK": "0.004 0.003 0.001", "HSE06": "0.004 0.003 0.001"}, "isotropic_coupling_MHz": {"r²SCAN": 131, "LAK": 111, "HSE06": 113}, "principal_values_MHz": {"r²SCAN": [127, 128, 139], "LAK": [107, 107, 119], "HSE06": [108, 109, 121]}}, {"nucleus": "¹¹⁵In of atom 3", "neighbours": "O at 2.15, 2.15, 2.19, 2.23, 2.25 and 2.27 Å; nearest metal Zn at 3.03 Å", "from_the_defect_Å": 4.32, "in_the_perfect_film": "O at 2.16, 2.17, 2.17, 2.18, 2.21 and 2.25 Å; nearest metal Zn at 3.09 Å", "moved_from_there_Å": 0.16, "spin_in_s,_p_and_d": {"r²SCAN": "0.002 0.000 0.001", "LAK": "0.002 -0.001 0.001", "HSE06": "0.002 0.000 0.001"}, "isotropic_coupling_MHz": {"r²SCAN": 66.0, "LAK": 51.1, "HSE06": 59.6}, "principal_values_MHz": {"r²SCAN": [65.0, 65.8, 67.1], "LAK": [50.1, 51.0, 52.1], "HSE06": [58.7, 59.3, 60.9]}}], "ESR_pattern's_standard_deviation_mT": {"whole": {"r²SCAN": 567.7, "LAK": 578.9, "HSE06": 618.8}, "without_the_nucleus_that_adds_most": {"r²SCAN": 18.7, "LAK": 15.3, "HSE06": 16.0}}, "run_times": ["r²SCAN single point with spin, and hyperfine couplings, in VASP (167 atoms): 1,530 s on 16 vCPUs (Intel Xeon).", "LAK single point with spin, and hyperfine couplings, in VASP (167 atoms): 1,456 s on 16 vCPUs (Intel Xeon).", "HSE06 single point with spin, and hyperfine couplings, in VASP (167 atoms): 2,813 s on 32 vCPUs (Intel Xeon)."]}